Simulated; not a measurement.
{"formula": "Sr2GeO4", "space_group": "I4/mmm", "property": "spin–orbit splittings at the band edges", "method": {"name": "r²SCAN with spin–orbit coupling", "program": "dft", "known_error": "In our tests on 11 semiconductors with no atom heavier than tellurium, r²SCAN's split-off energies were typically 5% under the measured ones (in Carrier and Wei, arXiv:cond-mat/0403409), while its gaps are usually too narrow, and its spin splittings have had only one test against measurement (Sakano et al., arXiv:1205.3005)."}, "notes": ["The bands, and so the gap, were made self-consistent with spin–orbit coupling, with no atom moved.", "The crystal has an inversion, which with time reversal keeps every level twofold, so no band's spins are split.", "Coordinates of k are in the reciprocal axes of the conventional cell.", "The remaining notes are on the crystal's structure and ground state.", "The gap in r²SCAN is typically 20 to 30% too narrow, by our tests."], "values": {"r²SCAN_gap_without_the_coupling_eV": 3.54, "r²SCAN_gap_with_the_coupling_eV": 3.54, "valence_top_at": "zone-boundary point k = (0.5, 0.5, 0)", "conduction_bottom_at": "Γ", "valence_spin_splitting_meV": 0, "valence_spin_splitting_coefficient_α_eV_Å": 0, "conduction_spin_splitting_meV": 0, "conduction_spin_splitting_coefficient_α_eV_Å": 0}, "structure": {"cell": {"a": 3.835, "c": 12.348}, "sites": [["Sr", "4e", 0, 0, 0.3557], ["Ge", "2a", 0, 0, 0], ["O", "4c", 0, 0.5, 0], ["O", "4e", 0, 0, 0.1536]], "relaxed_in": "r²SCAN", "starting_structure": "a calculated one from the Open Quantum Materials Database"}, "ground_state": {"method": "r²SCAN", "program": "dft", "energy_above_hull_meV_per_atom": 75, "magnetic_order": "none"}, "notes_on_the_results": {"notes": ["Without the coupling, neither edge is a threefold level that lies clear of the other bands, so no split-off energy is given.", "The remaining notes are on the crystal's structure and ground state.", "The crystal lies 75 meV per atom above another structure of this formula, one from the Materials Project in space group Pna2_1."]}, "run_times": {"this_property": ["r²SCAN+SOC single point with band energies (7 atoms, 100 k-points, with a search for the band edges over many further k-points): 7 s on 16 vCPUs (AMD EPYC)."]}}